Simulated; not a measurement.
{"material": "amorphous Bi₆₇W₃₃ oxide", "nominal_atomic_percent": {"Bi": 22.37, "O": 66.61, "W": 11.02}, "how_its_cells_were_made": "The learned potential PET-MAD-S 1.6 cooled 6 melts of about 100 atoms (starting temperature 4000 to 4400 K) at 88 to 98 K/ps, with its pressure corrected to DFT's, to 45% of their starting temperature, and then to 300 K in a few ps. VASP, in r²SCAN+rVV10 without spin, then relaxed each glass's atoms and volume at 0 K. Springs kept the hot anions from pairing. So fast a quench leaves more disorder than a real glass has, and the composition may really crystallise or unmix.", "cells": 6, "density": {"method": "The volume that VASP's r²SCAN+rVV10 gave after the learned potential's quench.", "known_error": "It was 4% from the measured density (root mean square) in 45 oxide glasses and dense films.", "caution": "Some of these results are doubtful; see the notes after them.", "g_per_cm3": 7.53, "notes_on_the_results": {"caution": ["In cells 4 and 5, 7.9 to 11% of the volume lies over 2.2 Å from any atom, where another cell of this glass has 1%. Such holes can put the density, the conductivity and the dielectric constants far under a dense film's."]}}, "thermal_conductivity": {"method": "Calculated by the harmonic theory of Allen and Feldman, in r²SCAN+rVV10 without spin, by our plane-wave PAW DFT code. That relaxed each cell's atoms again at its volume, to 0.003 eV/Å, and found its force constants by perturbation theory, at 500 eV and Γ. They were interpolated to 4×4×4 wavevectors, with the long-ranged forces of the Born charges. A mode's diffusivity sums its couplings to the others by the heat flux, and we gave that sum's delta function a Gaussian's standard deviation of 0.85 to 0.91 meV, which is four spacings of the lower half of the modes. The modes have Bose–Einstein statistics, and the structure is frozen at every temperature. Anharmonicity, the long free paths of sound waves, any electrons' heat and a film's interfaces are left out.", "known_error": "It usually reads low, and it failed its check on films. For about 55 bulk oxide glasses at room temperature, it gave a median 0.8 of the measured value, and 0.65 to 1.1 for eight in ten. About a quarter of those were measured as diffusivities, which we multiplied by our own heat capacities. For 19 oxide and nitride films the median was 0.8 too, but that range was 0.5 to 1.6, and it predicted the changes between one laboratory's films no better than assuming none. In–Zn and In–Ga–Zn oxides read 0.45 to 0.75, and no oxide of Hf or Zr could be checked. Other temperatures are nearly unchecked, and the cold values can be much lower still, as Si₃N₄'s was at 100 K.", "numerical_tests": "In tests on three to fourteen oxide cells each, other k-points, a higher cutoff or HSE06 moved the value at 300 K by under 2%. Twice the atoms moved Al₂O₃'s by 2%, and SiO₂'s by −1 ± 8%. VASP's force constants, with our own sum, agreed within 3% in two cells.", "cautions": ["Some of these results are doubtful; see the notes after them."], "at_300_k_w_per_m_k": 0.42, "its_standard_error_over_the_cells": 0.02, "by_cell_at_300_k_w_per_m_k": {"1": 0.485, "2": 0.429, "3": 0.454, "4": 0.342, "5": 0.373, "6": 0.438}, "thermal_diffusivity_at_300_k_mm2_per_s": 0.22, "by_temperature_w_per_m_k": {"100 K": 0.249, "150 K": 0.314, "200 K": 0.361, "250 K": 0.395, "300 K": 0.42, "400 K": 0.452, "500 K": 0.471, "600 K": 0.482}, "notes_on_the_results": {"cautions": ["In cells 2, 4, 5 and 6, some interpolated modes away from Γ are imaginary, and are left out."]}}, "minimum_thermal_conductivity": {"method": "Cahill and Pohl's formula, for comparison, with the speeds of sound from Voigt's averages of VASP's r²SCAN+rVV10 elastic constants. For those a learned potential proposed how the ions follow a strain.", "known_error": "For about 75 oxides and nitrides, the value at 300 K was a median 1.0 times the measured one, and 0.7 to 1.6 for eight in ten. Such cells' Young's moduli average about a fifth under the measured ones, so the speeds are probably a tenth low.", "longitudinal_and_transverse_speeds_km_per_s": [2.64, 1.44], "at_300_k_w_per_m_k": 0.45, "at_high_temperature_w_per_m_k": 0.46}, "thermodynamics": {"method": "Our harmonic sums over the same r²SCAN+rVV10 modes of our DFT code, at constant volume.", "known_error": "They weren't checked against measurements. They leave out anharmonicity, expansion, the glass transition and the configurational entropy.", "heat_capacity_j_per_g_k": {"100 K": 0.137, "150 K": 0.181, "200 K": 0.213, "250 K": 0.236, "300 K": 0.254, "400 K": 0.276, "500 K": 0.29, "600 K": 0.298}, "vibrational_entropy_at_300_k_j_per_k_and_mole_of_atoms": 26.7, "zero_point_energy_mev_per_atom": 59.9}, "vibrations": {"method": "Our sums over the same harmonic r²SCAN+rVV10 modes and Allen–Feldman diffusivities of our DFT code, with the cells pooled. A participation ratio is 1 where all atoms share a mode's energy equally.", "known_error": "They weren't checked against measurements. In four cells of various glasses, VASP's wavenumbers agreed within about 5 cm⁻¹ (root mean square). So small a cell describes the lowest band poorly, and overstates a localised mode's participation ratio.", "columns": ["per cent of the modes", "their mean diffusivity in mm²/s", "per cent of the conductivity at 300 K", "their mean participation ratio at Γ", "per cent of the infrared intensity at Γ, by the Born charges of every cell"], "by_wavenumber_per_cm": {"0 to 50": [7.6, 0.391, 17.1, 0.25, 0.7], "50 to 100": [14.3, 0.24, 19.6, 0.28, 2.9], "100 to 150": [11.7, 0.191, 12.4, 0.32, 4.1], "150 to 200": [8.2, 0.176, 7.8, 0.32, 3.4], "200 to 250": [6.2, 0.192, 6.3, 0.28, 4.8], "250 to 300": [6.6, 0.185, 6.1, 0.26, 8.6], "300 to 350": [8.2, 0.217, 8.4, 0.27, 8.7], "350 to 400": [6.9, 0.208, 6.3, 0.25, 6.5], "400 to 450": [5.1, 0.2, 4.2, 0.18, 5.8], "450 to 500": [3.6, 0.19, 2.6, 0.14, 5.7], "500 to 550": [2.9, 0.201, 2.0, 0.12, 4.8], "550 to 600": [2.7, 0.155, 1.3, 0.1, 4.9], "600 to 650": [2.1, 0.122, 0.8, 0.09, 4.1], "650 to 700": [1.9, 0.193, 0.9, 0.1, 7.8], "700 to 750": [2.1, 0.24, 1.1, 0.11, 8.1], "750 to 800": [2.8, 0.248, 1.4, 0.13, 9.6], "800 to 850": [2.7, 0.239, 1.2, 0.12, 5.9], "850 to 900": [1.5, 0.157, 0.4, 0.09, 2.4], "900 to 950": [2.3, 0.02, 0.1, 0.05, 1.0], "950 to 1000": [0.8, 0.008, 0.0, 0.03, 0.4]}}, "dielectric_response": {"method": "Perturbation theory in r²SCAN+rVV10 by our DFT code, on a shifted 2×2×2 mesh, with the ions' part from the harmonic modes at Γ. One soft mode can dominate that part in a cell, so these are medians over every cell.", "known_error": "These weren't themselves checked against measurements. In 356 oxide cells both constants were a median 2% above those of a method in VASP, whose static constant erred by about 25% against measured oxides. That one was 1.6 to 1.8 times too high for five of nine films with much La or Zr, and only 0.4 to 0.6 of the four highest measured constants, those of Nb₂O₅, SrTa₂O₆, LaLuO₃ and a bismuth borate.", "electronic_dielectric_constant": 4.5, "static_dielectric_constant": 26.8, "mean_born_charges_e": {"Bi": 4.23, "O": -2.29, "W": 5.21}}, "run_times": ["r²SCAN+rVV10 relaxation, perturbation theory with a field and Allen–Feldman sums in our DFT code, 6 runs (99 to 104 atoms): 821 to 947 s each on 16 vCPUs (AMD EPYC)."]}